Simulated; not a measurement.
{"formula": "SrLa3Ni2O8", "space_group": "Amm2", "property": "electronic permittivity and Born charges", "method": {"name": "HSE06 perturbation theory, with the ions held, on the structure from r²SCAN+U (U = 2.4 eV on Ni), in its magnetic order", "program": "dft", "known_error": "In our tests of HSE06 on 15 magnetic insulators, beside four in which it gave no value or didn't finish, the electronic permittivity was typically 6% from the measured one, and no crystal's mean error was much over 10%, except in two compounds of Eu, whose values were 20 and 51% too high."}, "notes": ["The indices and the reflectance, at normal incidence, hold well below the gap and above the vibrations, and the polarisability is by Clausius and Mossotti's relation. A single permittivity is a mean over directions, and the single index and the reflectance follow from the mean electronic permittivity. The principal indices are listed lowest first, and the birefringence is their spread.", "Tensors have x along a and y in the plane of a and b, and a Born tensor is that of the atom at its site's listed position, with a row for each direction of the field. An element's sites are numbered in the structure's order.", "The structure's stability wasn't tested in HSE06.", "The remaining notes are on the crystal's structure and ground state.", "In our tests on oxides of divalent Mn or Ni, the gap in r²SCAN with a U was mostly too narrow, by up to 1.8 eV.", "r²SCAN+U can choose the wrong magnetic order, or give one to a crystal that really has none."], "caution": "Some of these results are doubtful; see the notes after them.", "structure": {"cell": {"a": 5.407, "b": 5.395, "c": 12.693}, "sites": [["Sr", "2a", 0, 0, 0], ["La", "2a", 0, 0, 0.2788], ["La", "2b", 0.5, 0, 0.5038], ["La", "2b", 0.5, 0, 0.7817], ["Ni", "2a", 0, 0, 0.6381], ["Ni", "2b", 0.5, 0, 0.1363], ["O", "2a", 0, 0, 0.4677], ["O", "2a", 0, 0, 0.8055], ["O", "2b", 0.5, 0, 0.3199], ["O", "2b", 0.5, 0, 0.9667], ["O", "8f", 0.2581, 0.2473, 0.1441]], "relaxed_in": "r²SCAN+U (U = 2.4 eV on Ni)", "starting_structure": "a calculated one from the Alexandria database"}, "values": {"electronic_permittivity": 5.97, "refractive_index": 2.44, "principal_refractive_indices": [2.209, 2.512, 2.594], "birefringence": 0.385, "reflectance_below_the_gap": 0.176, "electronic_polarisability_Å3_per_formula_unit": 27.6, "electronic_permittivity_tensor": [[6.31, 0, 0], [0, 6.73, 0], [0, 0, 4.88]], "born_charges_e": [{"site": "Sr", "mean": 2.51, "tensor": [[2.63, 0, 0], [0, 2.17, 0], [0, 0, 2.73]]}, {"site": "La1", "mean": 4.1, "tensor": [[4.36, 0, 0], [0, 3.58, 0], [0, 0, 4.38]]}, {"site": "La2", "mean": 4.2, "tensor": [[3.44, 0, 0], [0, 4.29, 0], [0, 0, 4.86]]}, {"site": "La3", "mean": 4.09, "tensor": [[3.47, 0, 0], [0, 4.25, 0], [0, 0, 4.57]]}, {"site": "Ni1", "mean": 2.24, "tensor": [[2.36, 0, 0], [0, 2.32, 0], [0, 0, 2.04]]}, {"site": "Ni2", "mean": 2.56, "tensor": [[2.4, 0, 0], [0, 2.89, 0], [0, 0, 2.38]]}, {"site": "O1", "mean": -2.64, "tensor": [[-2.58, 0, 0], [0, -1.99, 0], [0, 0, -3.35]]}, {"site": "O2", "mean": -2.66, "tensor": [[-2.74, 0, 0], [0, -2.76, 0], [0, 0, -2.49]]}, {"site": "O3", "mean": -2.65, "tensor": [[-2.22, 0, 0], [0, -2.22, 0], [0, 0, -3.51]]}, {"site": "O4", "mean": -2.51, "tensor": [[-1.7, 0, 0], [0, -2.29, 0], [0, 0, -3.55]]}, {"site": "O5", "mean": -2.31, "tensor": [[-2.36, 0.53, 0.23], [0.56, -2.56, 0.03], [0.04, 0.22, -2.01]]}]}, "ground_state": {"method": "r²SCAN+U", "program": "dft", "energy_above_hull_meV_per_atom": 0, "magnetic_order": "ferromagnetic", "kind_of_order_is_decided_in_this_method": false}, "notes_on_the_results": {"notes": ["Those differ slightly, which adds to the error of any difference between the runs, and can by itself fail a check.", "The field's first k-mesh was too coarse, so HSE06's response is from a finer one.", "Where the gap without exact exchange is narrow or closed, as it is here, HSE06's electronic permittivity can be far off.", "The remaining notes are on the crystal's structure and ground state.", "The magnetic order is undecided, since the lowest states are too close to rank with confidence."]}, "run_times": {"this_property": ["HSE06 single point (14 atoms, 48 k-points, spin-polarised): 5.9 min on 16 vCPUs (Intel Xeon).", "HSE06 DFPT permittivity and Born charges with their ground state (14 atoms, 48 k-points, spin-polarised): 58 min on 32 vCPUs (Intel Xeon).", "PBEsol+U single point, 5 runs (14 atoms, spin-polarised): from 13 s (75 k-points) to 58 s (200 k-points) on 4 vCPUs, summing to 1.9 min.", "PBEsol+U search for the lowest filling of the orbitals, 2 runs (14 atoms, 3×3×3 k-mesh, spin-polarised, light settings): 16 to 42 s each on 4 vCPUs.", "PBEsol+U single point with band energies, 2 runs (14 atoms, 200 k-points, spin-polarised): 14 s (bands at 49 k-points) and 20 s (bands at 134 k-points) on 16 vCPUs (AMD EPYC).", "PBEsol+U single point with band energies (14 atoms, 200 k-points, bands at 15 k-points, spin-polarised): 57 s on 4 vCPUs (Intel Xeon).", "HSE06 DFPT permittivity and Born charges with their ground state (14 atoms, 300 k-points, further k-points of its own for the field's response, spin-polarised): 48 min on 32 vCPUs (Intel Xeon).", "Together these used 58 vCPU-hours."]}}